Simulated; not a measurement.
{"formula": "Hg7InS6Cl5", "space_group": "P-1", "property": "relaxed structure and ground state", "method": {"name": "LAK", "program": "VASP 6.6.1", "in_general": "The crystal is relaxed with density functional theory in VASP, a plane-wave PAW code, using LAK, a meta-GGA functional, with spin. DFT starts from a learned potential's guess (PET-MAD or PET-OMat) where that lies near the starting structure, and from the starting structure too where the guess goes far. A few collinear magnetic orders are tried wherever a moment survives, and the relaxation keeps the starting symmetry unless such an order lowers it. All this is at 0 K, for perfectly ordered crystals, without zero-point energy, spin–orbit coupling, a Hubbard U or long-range dispersion forces. VASP gives the energies, forces and stresses, and our own optimiser moves the atoms and the cell, with the stress corrected for the finite cutoff."}, "values": {"volume_Å3_per_atom": 27.32, "density_g_per_cm3": 6.04, "formation_energy_eV_per_atom": -0.555, "band_gap_eV": 1.86, "least_direct_gap_eV": 1.86, "magnetic_order": "none"}, "structure": {"cell": {"a": 7.624, "b": 10.776, "c": 14.112, "alpha": 109.64, "beta": 105.51, "gamma": 93.37}, "sites": [["Hg", "1a", 0, 0, 0], ["Hg", "1h", 0.5, 0.5, 0.5], ["Hg", "2i", 0.0434, 0.3886, 0.669], ["Hg", "2i", 0.2183, 0.3771, 0.9458], ["Hg", "2i", 0.2827, 0.1173, 0.5633], ["Hg", "2i", 0.3312, 0.7336, 0.951], ["Hg", "2i", 0.3691, 0.9596, 0.2317], ["Hg", "2i", 0.3739, 0.4584, 0.2319], ["In", "2i", 0.1174, 0.8583, 0.6768], ["S", "2i", 0.0577, 0.5047, 0.8523], ["S", "2i", 0.1285, 0.2814, 0.5109], ["S", "2i", 0.1356, 0.8381, 0.0645], ["S", "2i", 0.3596, 0.6178, 0.3926], ["S", "2i", 0.3604, 0.2766, 0.071], ["S", "2i", 0.3925, 0.9314, 0.6035], ["Cl", "2i", 0.0208, 0.9286, 0.3238], ["Cl", "2i", 0.1343, 0.206, 0.2514], ["Cl", "2i", 0.2544, 0.6472, 0.6645], ["Cl", "2i", 0.3226, 0.9704, 0.8664], ["Cl", "2i", 0.4926, 0.3204, 0.8328]], "relaxed_in": "LAK", "starting_structure": "a measured one from the Crystallography Open Database", "before_relaxation": {"space_group": "P-1", "cell": {"a": 7.374, "b": 10.452, "c": 13.752, "alpha": 109.41, "beta": 105.26, "gamma": 93.75}, "sites": [["Hg", "1a", 0, 0, 0], ["Hg", "1h", 0.5, 0.5, 0.5], ["Hg", "2i", 0.0148, 0.3855, 0.6596], ["Hg", "2i", 0.2109, 0.3607, 0.9411], ["Hg", "2i", 0.2867, 0.1203, 0.5649], ["Hg", "2i", 0.3077, 0.7033, 0.9374], ["Hg", "2i", 0.3717, 0.9579, 0.2282], ["Hg", "2i", 0.3756, 0.4559, 0.2281], ["In", "2i", 0.1152, 0.8596, 0.675], ["S", "2i", 0.0421, 0.4943, 0.851], ["S", "2i", 0.1317, 0.2855, 0.5098], ["S", "2i", 0.1322, 0.8337, 0.0635], ["S", "2i", 0.3645, 0.6214, 0.3912], ["S", "2i", 0.3704, 0.2683, 0.071], ["S", "2i", 0.3945, 0.9292, 0.6024], ["Cl", "2i", 0.0248, 0.9227, 0.3256], ["Cl", "2i", 0.1414, 0.2077, 0.2518], ["Cl", "2i", 0.2512, 0.6418, 0.6649], ["Cl", "2i", 0.3202, 0.9719, 0.8652], ["Cl", "2i", 0.4873, 0.3219, 0.8307]]}}, "measured": ["Measured at an unlisted temperature: a = 7.374 Å, b = 10.452 Å, c = 13.752 Å, α = 109.41°, β = 105.26° and γ = 93.75° (Liu et al., Inorganic Chemistry, 2012; COD 4328966). The relaxed volume is 9.2% larger. In the measured cell, the relaxed fractional coordinates put the farthest atom 0.32 Å from its measured place."], "notes_on_the_results": {"notes": ["Relaxed Hg₇InS₆Cl₅: space group P-1, 38 atoms in the primitive cell, 27.32 Å³ per atom, 6.04 g/cm³", "Neighbours: Hg1, Hg2 and Hg5 have 2 S at 2.37 to 2.40 Å (171 to 180° apart). Hg3 has 3 S (1 at 2.42, 1 at 2.43 and 1 at 2.95 Å, the nearest two 163° apart) and 1 Cl at 3.16 Å [HgS₃Cl, with angles of 82 to 163°; 1 more Cl at 3.46 Å]. Hg4 and Hg8 have 2 S at 2.38 to 2.42 Å (168 to 173° apart) and 1 Cl at 2.93 to 3.04 Å [HgS₂Cl, flat, with angles of 91 to 173°; more Cl from 3.28 Å]. Hg6 has 3 S (1 at 2.46, 1 at 2.51 and 1 at 2.81 Å) and 2 Cl at 3.16 and 3.25 Å [2 more Cl at 3.69 to 3.70 Å]. Hg7 has 2 S at 2.40 and 2.42 Å (177° apart) and 4 Cl at 3.18 to 3.30 Å. In has 4 Cl at 2.53 to 2.58 Å and 2 S at 2.67 and 2.76 Å [InCl₄S₂ octahedron, angles 84 to 97°]. S1 and S4 have 3 Hg (2 at 2.37 to 2.43 and 1 at 2.81 to 2.95 Å, the nearest two 95 to 105° apart). S2 and S6 have 2 Hg at 2.39 to 2.42 Å (98 to 102° apart) and 1 In at 2.67 to 2.76 Å. S3 and S5 have 3 Hg at 2.39 to 2.51 Å. Cl1 and Cl2 have 1 In at 2.56 to 2.58 Å. Cl3 has 1 In at 2.53 Å and 1 Hg at 3.16 Å (In–Cl–Hg 123°). Cl4 has 1 In at 2.54 Å and 2 Hg at 3.16 and 3.20 Å. Cl5 has 4 Hg at 2.93 to 3.25 Å. The shortest Hg–Hg distance is 3.51 Å and Hg–In 3.94 Å.", "Formation energy: −0.555 eV per atom, from fcc Hg (space group Fm-3m, not its usual form), tetragonal In (space group I4/mmm), orthorhombic S₈ (space group Fddd) and Cl₂ molecules.", "Magnetism: no moments survive from a start with parallel spins.", "Band gap (LAK): 1.86 eV, direct, at Γ. The valence bands are as high at the zone-boundary point k = (0, 0.5, 0), to within 0.01 eV. Here k is in the reciprocal axes of the conventional cell."]}, "run_times": {"this_calculation": ["The learned potential PET-MAD, first guess at the structure, which DFT may not use (38 atoms): 15 s on 4 vCPUs (AMD EPYC).", "VASP, LAK single point (38 atoms, 8 k-points, spin-polarised, light settings): 24 min on 16 vCPUs (AMD EPYC).", "The learned potential PET-OMat, finite-difference Hessian to precondition DFT's relaxation, 2 runs (38 atoms): 15 to 20 s each on 4 vCPUs.", "VASP, LAK relaxation, 2 runs (38 atoms): 87 min (8 k-points, 12 steps) and 1.9 h (24 k-points, 4 steps) on 32 vCPUs.", "VASP, LAK single point with band energies (38 atoms, 12 k-points, bands at 105 k-points): 2.5 h on 32 vCPUs (Intel Xeon).", "Together these used 191 vCPU-hours."]}}